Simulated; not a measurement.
{"formula": "Ba2In15Bi2", "space_group": "R-3m", "property": "relaxed structure and formation energy", "method": {"name": "r²SCAN", "program": "dft", "known_error": "On alloys and other crystals with few anions or none in our tests, it missed measured formation enthalpies by 0.05 eV per atom and volumes by 1.5% on average. Its competing phases and elements may have used any of our builds. Put on one zero, their energies agreed within 0.13 meV per atom in nine of ten, but about one magnetic run in fifty ended in another state."}, "notes": ["The hull is built from a list of measured and predicted phases of these elements, in the same method. Most of those were relaxed by a learned potential and then loosely by DFT, which in a few left the potential's cell as it was.", "Without spin–orbit coupling, which lowers free atoms of Tl, Pb, Bi and Po, the cohesive energy is too high.", "The states at the Fermi level are averaged over about 0.1 eV.", "A label such as In1 counts that element's sites, in the structure's order.", "The formation energy is relative to bcc Ba, tetragonal In and rhombohedral Bi.", "Our list of phases has no other structure of this formula, so none was compared."], "values": {"formation_energy_eV_per_atom": -0.187, "energy_above_hull_meV_per_atom": 106, "cohesive_energy_eV_per_atom": 2.54, "band_gap_eV": 0.0, "states_at_fermi_level_per_eV_per_atom": 0.44, "unenhanced_sommerfeld_coefficient_mJ_per_K2_per_mol_of_atoms": 1.05, "density_g_per_cm3": 7.21, "volume_Å3_per_atom": 29.27, "magnetic_order": "none", "formation_energy_with_spin_orbit_eV_per_atom": -0.19, "band_gap_with_spin_orbit_eV": 0.0, "states_at_fermi_level_with_spin_orbit_per_eV_per_atom": 0.46, "dimensions_of_bonding": 3, "is_polar": false, "nearest_neighbours_Å": {"In–In": 3.08, "In–Bi": 3.19, "Ba–In": 3.69}, "neighbours": {"Ba": "12 In (3 at 3.69, 6 at 3.83 and 3 at 4.04 Å) and 1 Bi at 3.73 Å", "In1": "8 In (4 at 3.19 and 4 at 3.23 Å) and 2 Bi at 3.19 Å", "In2": "8 In (6 at 3.08 to 3.25 and 2 at 3.67 Å), 2 Bi at 3.68 Å and 2 Ba at 3.83 Å [distorted icosahedron]", "In3": "8 In (6 at 3.11 to 3.25 and 2 at 3.67 Å), 1 Bi at 3.45 Å and 2 Ba at 3.69 and 4.04 Å", "Bi": "12 In (3 at 3.19, 3 at 3.45 and 6 at 3.68 Å) and 1 Ba at 3.73 Å"}, "lowest_mixture_of_other_formulas": [{"formula": "BaIn4", "space_group": "I4/mmm", "share_of_atoms": 0.526, "formation_energy_eV_per_atom": -0.513, "structure_is_from": "the Materials Project"}, {"formula": "In", "space_group": "Cmce", "share_of_atoms": 0.263, "formation_energy_eV_per_atom": -0.019, "lies_below_the_elements_reference": true, "structure_is_by_analogy": true}, {"formula": "InBi", "space_group": "F-43m", "share_of_atoms": 0.21, "formation_energy_eV_per_atom": -0.087, "structure_is_from": "the Materials Project"}], "energy_above_that_mixture_meV_per_atom": 106}, "structure": {"cell": {"a": 10.692, "c": 16.853}, "sites": [["Ba", "6c", 0, 0, 0.3408], ["In", "9d", 0.5, 0, 0.5], ["In", "18f", 0.2879, 0, 0], ["In", "18h", 0.1599, 0.8401, 0.4715], ["Bi", "6c", 0, 0, 0.1195]], "relaxed_in": "r²SCAN", "before_relaxation": {"source": "a calculated one from the Alexandria database", "space_group": "R-3m", "cell": {"a": 10.937, "c": 16.61}, "sites": [["Ba", "6c", 0, 0, 0.3429], ["In", "9d", 0.5, 0, 0.5], ["In", "18f", 0.2929, 0, 0], ["In", "18h", 0.1615, 0.8385, 0.4778], ["Bi", "6c", 0, 0, 0.1136]]}}, "notes_on_the_results": {"notes": ["DFT reaches this structure both by itself and after a learned potential has taken the relaxation's first steps. No distortion of lower symmetry was looked for, except any that an order of spins or orbitals brings, so the crystal may be unstable against one.", "The values with spin–orbit coupling rest on a further run, with no atom moved. All the others leave it out. The coupling's change in the states at the Fermi level is only rough, above all near a band's edge, since its tetrahedra aren't corrected for the bands' curvature.", "The InBi in the mixture lies 63 meV per atom below a measured form, which is in space group P4/nmm (COD 9008957).", "No moments survive from a start with parallel spins."]}, "run_times": {"relaxation_and_ground_state": ["The learned potential PET-MAD, first guess at the structure, which DFT may not use (19 atoms): 13 s on 4 vCPUs (AMD EPYC).", "r²SCAN single point, 3 runs (19 atoms): from 15 s (80 k-points, light settings) to 21 s (3×3×3 k-mesh, spin-polarised) on 4 vCPUs (AMD EPYC), summing to 55 s.", "r²SCAN single point, 2 runs (19 atoms): 12 s (175 k-points) and 15 s (80 k-points, spin-polarised, light settings) on 16 vCPUs.", "r²SCAN relaxation, 2 runs (19 atoms, 5 steps): 11 s (32 k-points) and 16 s (80 k-points) on 16 vCPUs (Intel Xeon).", "r²SCAN single point with band energies (19 atoms, 108 k-points, bands at 50 k-points): 16 s on 16 vCPUs (Intel Xeon).", "r²SCAN single point with density of states (19 atoms, 50 k-points, 400-point k-mesh for the density of states): 24 s on 16 vCPUs (Intel Xeon).", "r²SCAN+SOC single point with density of states (19 atoms, 50 k-points, 400-point k-mesh for the density of states): 1.9 min on 16 vCPUs (Intel Xeon).", "Together these used 60 vCPU-minutes."]}}